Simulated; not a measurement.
{"formula": "SrPdP", "space_group": "P2_13", "property": "electric field gradients and quadrupole couplings", "method": {"name": "r²SCAN", "program": "dft", "known_error": "In our tests on 74 crystals, 83 quadrupole couplings of various elements lay typically 10% from the measured ones, and within 25% four times in five, though small ones can be far off."}, "notes": ["The gradients are for atoms at rest. Vzz is the tensor's principal value of largest size. A coupling is the size of eQVzz/h, for the isotope's tabulated quadrupole moment Q (Stone, IAEA, INDC(NDS)-0833, 2021)."], "caution": "Some of these results are doubtful; see the notes after them.", "structure": {"cell": {"a": 6.425}, "sites": [["Sr", "4a", 0.1018, 0.1018, 0.1018], ["Pd", "4a", 0.4074, 0.4074, 0.4074], ["P", "4a", 0.8219, 0.8219, 0.8219]], "relaxed_in": "r²SCAN", "starting_structure": "a calculated one from the Alexandria database"}, "values": {"sites": {"Sr": {"Vzz_1e21_V_per_m2": 0.49, "asymmetry": 0.0, "Vzz_axis": "along ⟨111⟩ (along its bonds to P and Pd)", "isotope": "87Sr", "quadrupole_coupling_size_MHz": 3.65, "highest_NQR_line_MHz": 0.608}, "Pd": {"Vzz_1e21_V_per_m2": null}, "P": {"Vzz_1e21_V_per_m2": -1.61, "asymmetry": 0.0}}}, "ground_state": {"method": "r²SCAN", "program": "dft", "energy_above_hull_meV_per_atom": 17, "magnetic_order": "none"}, "notes_on_the_results": {"notes": ["In 10²¹ V/m², Vzz comes out as +11.3 (asymmetry 0.00) at Pd. That isn't given as a value, since it's what is left of large parts that cancel, on which our codes have disagreed.", "Among the atoms of Sr, Vzz lies along 4 different directions.", "At P, a coarser mesh of k-points may change the gradient by up to a quarter, or by 0.04 × 10²¹ V/m² where it is small.", "The remaining notes are on the crystal's structure and ground state.", "The crystal lies 17 meV per atom above another structure of this formula, one built by analogy with a form of SrPdAs, in space group P6_3/mmc."]}, "run_times": {"this_property": ["r²SCAN single point with electric field gradients, 2 runs (12 atoms): 20 s (432 k-points) and 27 s (686 k-points) on 4 vCPUs (Intel Xeon)."]}}